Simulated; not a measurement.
{"formula": "Y3NiSn5", "space_group": "P-62m", "property": "plasma frequency and Fermi velocity", "method": {"name": "r²SCAN", "program": "The DFT code and BoltzTraP2 26.3.1", "known_error": "In our tests on 28 metals, its plasma frequencies missed the measured ones by 13% in the median and were mostly too high, most of all in the magnets Fe and FeSn, at 1.7 and 2.6 times the measured."}, "notes": ["BoltzTraP2 interpolated the bands from 528 irreducible k-points. The sums over the Fermi surface are at 300 K, without spin–orbit coupling. The plasma frequency is Drude's, unscreened. All electrons are taken to have one mean free path λ, which isn't calculated. Correlations that make electrons heavier are left out."], "structure": {"cell": {"a": 7.752, "c": 4.223}, "sites": [["Y", "3f", 0.3748, 0, 0], ["Ni", "1a", 0, 0, 0], ["Sn", "2d", "1/3", "2/3", 0.5], ["Sn", "3g", 0.7679, 0, 0.5]], "relaxed_in": "r²SCAN", "starting_structure": "a calculated one from the Alexandria database"}, "values": {"plasma_frequency_eV": 3.84, "rms_fermi_velocity_1e5_m_per_s": 4.67, "resistivity_times_mean_free_path_1e-16_ohm_m2": 17.1, "lowest_plasma_frequency_eV": 3.07, "highest_plasma_frequency_eV": 4.17, "resistivity_times_mean_free_path_along_best_axis_1e-16_ohm_m2": 14.7, "resistivity_times_mean_free_path_along_worst_axis_1e-16_ohm_m2": 25.1}, "ground_state": {"method": "r²SCAN", "program": "dft", "energy_above_hull_meV_per_atom": 107, "magnetic_order": "none"}, "notes_on_the_results": {"notes": ["The plasma frequency is 4.17 eV in the ab plane and 3.07 along c, with a root mean square of 3.84. On their own k-mesh, these sums have 0.63 states per eV and atom at the Fermi level.", "The resistivity times λ is 14.7 × 10⁻¹⁶ Ω m² in the ab plane and 25.1 along c, with a harmonic mean of 17.1."]}, "run_times": {"this_property": ["r²SCAN single point with band energies (9 atoms, 225 k-points, bands at 42 k-points): 31 s on 4 vCPUs (Intel Xeon).", "r²SCAN single point with band energies, 6 runs (9 atoms, 225 k-points): from 9 s (bands at 108 k-points) to 35 s (bands at 528 k-points) on 16 vCPUs, summing to 1.9 min.", "BoltzTraP2, band interpolation and Boltzmann transport, 4 runs (9 atoms, 5 bands): from 4 s (42 irreducible k-points) to 8 s (528 irreducible k-points) on 4 vCPUs, summing to 22 s.", "Together these used 33 vCPU-minutes."]}}